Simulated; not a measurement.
{"formula": "SrCa2WO6", "space_group": "R-3", "property": "relaxed structure and formation energy", "method": {"name": "r²SCAN", "program": "dft", "known_error": "On oxides and halides in our tests, it missed measured formation enthalpies by 0.07 eV per atom and volumes by 1% on average. Its competing phases and elements may have used any of our builds. Put on one zero, their energies agreed within 0.13 meV per atom in nine of ten, but about one magnetic run in fifty ended in another state."}, "notes": ["A learned potential took the relaxation's first steps, and DFT finished it. No distortion of lower symmetry was looked for, except any that an order of spins or orbitals brings, so the crystal may be unstable against one.", "The values with spin–orbit coupling rest on a further run, with no atom moved. All the others leave it out.", "The hull is built from a list of measured and predicted phases of these elements, in the same method. Most of those were relaxed by a learned potential and then loosely by DFT, which in a few left the potential's cell as it was.", "In our tests the cohesive energies of 22 transition metals missed by 0.4 eV per atom on average, and a compound carries its elements' errors in proportion.", "The formation energy is relative to fcc Sr (ferromagnetic in r²SCAN, unlike the real metal; the moments lower that metal by about 8 meV per Sr atom), fcc Ca, bcc W and O₂ molecules.", "Our list of phases has no other structure of this formula, so none was compared.", "In a wide-gap oxide of Ti, V, Nb, Ta, Mo or W, the gap in r²SCAN is typically 0 to 15% below the measured edge of absorption, by our tests."], "structure": {"cell": {"a": 5.913, "c": 14.068}, "sites": [["Sr", "3a", 0, 0, 0], ["Ca", "6c", 0, 0, 0.2789], ["W", "3b", 0, 0, 0.5], ["O", "18f", 0.0137, 0.2691, 0.5814]], "relaxed_in": "r²SCAN", "before_relaxation": {"source": "a calculated one from the Alexandria database", "space_group": "R-3", "cell": {"a": 5.971, "c": 14.342}, "sites": [["Sr", "3a", 0, 0, 0], ["Ca", "6c", 0, 0, 0.2802], ["W", "3b", 0, 0, 0.5], ["O", "18f", 0.0125, 0.2703, 0.5816]]}}, "values": {"formation_energy_eV_per_atom": -2.965, "energy_above_hull_meV_per_atom": 98, "cohesive_energy_eV_per_atom": 6.06, "band_gap_eV": 3.68, "gap_is_direct": false, "least_direct_gap_eV": 3.91, "density_g_per_cm3": 5.23, "volume_Å3_per_atom": 14.2, "magnetic_order": "none", "formation_energy_with_spin_orbit_eV_per_atom": -2.96, "band_gap_with_spin_orbit_eV": 3.62, "least_direct_gap_with_spin_orbit_eV": 3.84, "dimensions_of_bonding": 3, "is_polar": false, "nearest_neighbours_Å": {"W–O": 1.93, "Ca–O": 2.31, "Sr–O": 2.47}, "neighbours": {"Sr": "6 O at 2.47 Å [SrO₆ octahedron, angles 82 to 98°]", "Ca": "6 O (3 at 2.31 and 3 at 2.50 Å)", "W": "6 O at 1.93 Å [WO₆ octahedron]", "O": "1 W at 1.93 Å, 2 Ca at 2.31 and 2.50 Å and 1 Sr at 2.47 Å"}, "shortest_distances_of_other_pairs_Å": {"Ca–W": 3.11, "Sr–Ca": 3.5, "Ca–Ca": 3.74}, "lowest_mixture_of_other_formulas": [{"formula": "Sr2CaWO6", "space_group": "P2_1/c", "share_of_atoms": 0.5, "formation_energy_eV_per_atom": -3.058, "structure_is_from": "the Materials Project"}, {"formula": "Ca3WO6", "space_group": "R-3", "share_of_atoms": 0.5, "formation_energy_eV_per_atom": -3.067, "structure_is_from": "the Materials Project"}], "energy_above_that_mixture_meV_per_atom": 98}, "notes_on_the_results": {"notes": ["Through its 6 O, Sr shares edges with 6 Ca, and corners with 6 W. Through its 6 O, Ca shares a face with 1 W, edges with 3 Sr and 3 Ca, and corners with 3 W. Through its 6 O, W shares faces with 2 Ca, and corners with 6 Sr and 6 Ca.", "The Ca₃WO₆ in the mixture lies 8 meV per atom below a measured form, which is in space group P2_1/c (COD 1563081).", "No moments survive from a start with parallel spins.", "The band gap is indirect, from the zone-boundary point k = (0.5, 0, 0.5) to Γ. The least direct gap lies at Γ. Here k is in the reciprocal axes of the conventional cell."]}, "run_times": {"relaxation_and_ground_state": ["The learned potential PET-MAD, first guess at the structure, which DFT may not use (10 atoms): 17 s on 4 vCPUs (AMD EPYC).", "r²SCAN single point, 3 runs (10 atoms): from 4 s (50 k-points) to 11 s (7×7×7 k-mesh) on 4 vCPUs (AMD EPYC), summing to 22 s.", "r²SCAN relaxation (10 atoms, 4×4×4 k-mesh, 4 steps): 10 s on 4 vCPUs (AMD EPYC).", "r²SCAN single point with band energies, 3 runs (10 atoms, 4×4×4 k-mesh): from 5 s (bands at 30 k-points) to 14 s (bands at 81 k-points) on 4 vCPUs (AMD EPYC), summing to 28 s.", "r²SCAN+SOC single point with band energies (10 atoms, 50 k-points, bands at 9 k-points): 8 s on 4 vCPUs (AMD EPYC).", "Together these used 5.7 vCPU-minutes."]}}